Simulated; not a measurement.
{"formula": "ScRu2Ga", "space_group": "P4/mmm", "property": "orbital make-up of the electronic states", "method": {"name": "r²SCAN, with Löwdin's projections of the states", "program": "our DFT code", "known_error": "In our tests on 61 crystals, our DFT code and VASP agreed within 0.05 eV on a centre and 1 point on a share nine times in ten, but another choice of orbitals often changes a share by 10 to 60% of itself, and typically moves a centre by 0.1 eV, or by 0.3 for an early metal's d and 0.7 for a metal's p."}, "notes": ["Our DFT code projects the states on free atoms' orbitals, made orthogonal by Löwdin's method, and our own script averages over energy, so counts and shares are approximate.", "A shell's centre is the mean energy of the middle 80% of its filled states, over all its element's atoms, and its marks are the means around their 10% and 90% points. Its count includes its share of the bonds, so a formally empty shell has one too.", "Energies are from the Fermi level, and states are counted down to −12 eV, or −17 for Sc 3d, Ga 4s and Ga 4p. A shell may have gaps between its marks, so its centre is a mean and needn't be a level. Weight in a distant band can pull a mark far out, and the centre too.", "Densities of states are of both spins, and are converged to about 5%, except beside narrow peaks and in dips. Those at the Fermi level are averaged over about 0.1 eV, so beside a steep edge they take in its tail.", "The rest of the states lies in shells that aren't named, such as most elements' outer s, or in no orbital, as between the atoms. Most metals' empty p shells aren't projected on, so their neighbours' counts and shares take in part of that weight.", "The d shell of Sc is wide enough to take in part of the neighbours' states, so its weight in the filled states and at the Fermi level can be too high."], "caution": "The crystal's structure or ground state is in some doubt; see the notes after the results.", "structure": {"cell": {"a": 4.31, "c": 3.173}, "sites": [["Sc", "1a", 0, 0, 0], ["Ru", "2e", 0, 0.5, 0.5], ["Ga", "1c", 0.5, 0.5, 0]], "relaxed_in": "r²SCAN", "starting_structure": "a calculated one from the Open Quantum Materials Database"}, "values": {"filled_shells": {"Sc 3d": {"electrons_per_atom": 1.8, "centre_eV": -2.26, "lower_mark_eV": -4.5, "upper_mark_eV": -0.7}, "Ru 4d": {"electrons_per_atom": 7.5, "centre_eV": -1.9, "lower_mark_eV": -3.7, "upper_mark_eV": -0.4}, "Ga 4s": {"electrons_per_atom": 1.0, "centre_eV": -7.06, "lower_mark_eV": -8.3, "upper_mark_eV": -4.1}, "Ga 4p": {"electrons_per_atom": 2.2, "centre_eV": -3.03, "lower_mark_eV": -5.3, "upper_mark_eV": -0.8}}, "states_at_the_fermi_level_per_eV_per_atom": 0.78, "mean_states_per_eV_per_atom_in_ranges_from_the_fermi_level": {"−1.5 to 0 eV": 1.25, "−0.3 to 0 eV": 0.98, "0 to 0.3 eV": 0.65, "0 to 1.5 eV": 0.34}, "shares_at_the_fermi_level_percent": {"Ru 4d": 80, "Sc 3d": 6, "Ga 4p": 6, "Ga 4s": 1, "the rest": 7}, "states_at_the_fermi_level_per_eV_per_atom_of_its_element": {"Sc 3d": 0.2, "Ru 4d": 1.25, "Ga 4s": 0.021, "Ga 4p": 0.18}}, "ground_state": {"method": "r²SCAN", "program": "our DFT code", "energy_above_hull_meV_per_atom": 0, "magnetic_order": "ferromagnetic", "kind_of_order_is_decided_in_this_method": false}, "notes_on_the_results": {"notes": ["Within 1.5 eV of the Fermi level the density of states, per eV and atom and averaged over about 0.1 eV, is highest (1.50) at −1.20 eV. Within 1.5 eV of the Fermi level it is lowest (0.081) at +1.40 eV.", "The remaining notes are on the crystal's structure and ground state.", "Learned potentials relaxed some other structures of this formula and put them higher, and DFT didn't calculate them, so one may still be lower.", "The magnetic order is undecided, since the lowest states are too close to rank with confidence. DFT often gives a metal weak moments that the real one lacks, so this one's may not be real."]}, "run_times": {"this_property": ["Our DFT code, r²SCAN single point with density of states (4 atoms, 704 k-points, 4,725-point k-mesh for the density of states, spin-polarised): 40 s on 4 vCPUs (AMD EPYC).", "Our DFT code, r²SCAN single point with density of states (4 atoms, 2,873 k-points, 4,725-point k-mesh for the density of states, spin-polarised): 30 s on 16 vCPUs (AMD EPYC).", "Together these used 11 vCPU-minutes."]}}